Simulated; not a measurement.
{"formula": "Rb2PaF7", "space_group": "C2/c", "property": "band gap under pressure", "method": {"name": "r²SCAN, from cells of slightly less and more volume with the shape and atoms relaxed, at 0 K", "program": "dft", "known_error": "In our tests of r²SCAN on nine mostly stiff crystals without moments, the gap's dE/d ln V was on average 1.0 eV from the measured one and its dE/dP 7 meV per GPa, though a soft crystal's error per GPa can be many times that."}, "notes": ["The slopes leave out spin–orbit coupling, which can change them.", "The remaining notes are on the crystal's structure and ground state.", "Few compounds of Pa have been made, so a missing competing phase is likelier than usual.", "Where empty 5f levels set the gap, that in r²SCAN can be far narrower than a hybrid functional's, and we haven't tested it against measurement.", "With spin–orbit coupling a gap in r²SCAN is usually too narrow, so it needn't be nearer the real one than the gap without."], "caution": "Some of these results are doubtful; see the notes after them.", "structure": {"cell": {"a": 14.114, "b": 6.972, "c": 8.208, "beta": 124.75}, "sites": [["Rb", "8f", 0.1723, 0.0093, 0.112], ["Pa", "4e", 0, 0.4733, 0.25], ["F", "4e", 0, 0.1563, 0.25], ["F", "8f", 0.073, 0.3712, 0.0798], ["F", "8f", 0.1102, 0.2864, 0.7911], ["F", "8f", 0.1713, 0.3821, 0.4872]], "relaxed_in": "r²SCAN", "starting_structure": "a measured one from the Crystallography Open Database"}, "values": {"gap_slope_with_pressure_meV_per_GPa": 8.3, "gap_slope_with_log_volume_eV": -0.32, "least_direct_gap_slope_with_log_volume_eV": -0.38, "hydrostatic_bulk_modulus_GPa": 38.4}, "ground_state": {"method": "r²SCAN", "program": "dft", "energy_above_hull_meV_per_atom": 0, "band_gap_eV": 4.68, "band_gap_with_spin_orbit_eV": 4.33, "magnetic_order": "none"}, "notes_on_the_results": {"notes": ["With 2% less and more volume (steps of 0.02 in ln V), and the shape and atoms relaxed, the pressure changes by +0.82 and −0.72 GPa, which is a bulk modulus of 38.4 GPa. Each 1% of volume changes a by 0.38%, b by 0.35% and c by 0.24%, and the angles too.", "The r²SCAN gap changes by +7 meV when squeezed and by −6 meV when stretched, so dE/d ln V is −0.32 eV and dE/dP is 8.3 meV per GPa.", "The least direct gap changes by +7 meV when squeezed and by −9 meV when stretched, so its dE/d ln V is −0.38 eV and its dE/dP is 10.0 meV per GPa.", "A slope of under 1 eV in the volume is within the method's error, so even its sign is unsure."]}, "run_times": {"this_property": ["r²SCAN relaxation in a fixed cell, 7 runs (20 atoms, 135 k-points): from 29 s (1 step) to 1.7 min (8 steps) on 16 vCPUs (AMD EPYC), summing to 7.6 min.", "r²SCAN single point with band energies, 3 runs (20 atoms, 30 k-points): from 11 s (bands at 34 k-points) to 14 s (bands at 53 k-points) on 16 vCPUs (AMD EPYC), summing to 37 s.", "Together these used 2.2 vCPU-hours."]}}